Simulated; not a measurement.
{"formula": "Rb2MnS3", "space_group": "Cmce", "property": "orbital make-up of the electronic states", "method": {"name": "r²SCAN+rVV10, with Löwdin's projections of the states", "program": "our DFT code", "known_error": "In our tests on 61 crystals, our DFT code and VASP agreed within 0.05 eV on a centre and 1 point on a share nine times in ten, but another choice of orbitals often changes a share by 10 to 60% of itself, and typically moves a centre by 0.1 eV, or by 0.3 for an early metal's d and 0.7 for a metal's p."}, "notes": ["Our DFT code projects the states on free atoms' orbitals, made orthogonal by Löwdin's method, and our own script averages over energy, so counts and shares are approximate.", "A shell's centre is the mean energy of the middle 80% of its filled states, over all its element's atoms, and its marks are the means around their 10% and 90% points. Its count includes its share of the bonds, so a formally empty shell has one too.", "Energies are from the valence-band top, and states are counted down to −12 eV, or −17 for Rb 4p and S 3p. A shell may have gaps between its marks, so its centre is a mean and needn't be a level. Weight in a distant band can pull a mark far out, and the centre too.", "The shares of the highest filled and the lowest empty state are means over any states that are degenerate with them. Those within 0.3 eV can differ, since a flatter band nearby can outweigh that state.", "The rest of the states lies in shells that aren't named, such as most elements' outer s, or in no orbital, as between the atoms. Most metals' empty p shells aren't projected on, so their neighbours' counts and shares take in part of that weight.", "These states are calculated without spin–orbit coupling, which would split Rb 4p.", "The remaining notes are on the crystal's structure and ground state.", "r²SCAN+rVV10 can choose the wrong magnetic order, or give one to a crystal that really has none."], "caution": "The crystal's structure or ground state is in some doubt; see the notes after the results.", "values": {"filled_shells": {"Rb 4p": {"electrons_per_atom": 6.0, "centre_eV": -10.34, "lower_mark_eV": -10.6, "upper_mark_eV": -10.1}, "Mn 3d": {"electrons_per_atom": 5.4, "centre_eV": -2.96, "lower_mark_eV": -4.2, "upper_mark_eV": -0.7}, "S 3p": {"electrons_per_atom": 4.9, "centre_eV": -2.08, "lower_mark_eV": -4.0, "upper_mark_eV": -0.6}}, "shares_within_0.3_eV_of_the_valence_band_top_percent": {"S 3p": 61, "Mn 3d": 32, "the rest": 7}, "shares_within_0.3_eV_of_the_conduction_band_bottom_percent": {"S 3p": 62, "Mn 3d": 31, "the rest": 8}, "shares_of_the_highest_filled_state_percent": {"S 3p": 71, "Mn 3d": 26, "the rest": 3}, "shares_of_the_lowest_empty_state_percent": {"S 3p": 59, "Mn 3d": 31, "the rest": 10}, "other_spins_edge_below_the_valence_band_top_eV": 0.49, "other_spins_edge_above_the_conduction_band_bottom_eV": 1.08, "top_and_bottom_have_opposite_spins": false}, "structure": {"cell": {"a": 6.869, "b": 13.058, "c": 15.683}, "sites": [["Rb", "8f", 0, 0.0695, 0.1531], ["Rb", "8f", 0, 0.1401, 0.5718], ["Mn", "8f", 0, 0.2571, 0.3341], ["S", "8e", 0.25, 0.2966, 0.25], ["S", "8f", 0, 0.0981, 0.3625], ["S", "8f", 0, 0.1535, 0.9473]], "relaxed_in": "r²SCAN+rVV10", "starting_structure": "a calculated one from the Alexandria database"}, "ground_state": {"method": "r²SCAN+rVV10", "program": "our DFT code", "energy_above_hull_meV_per_atom": 78, "magnetic_order": "ferromagnetic"}, "notes_on_the_results": {"notes": ["The highest energy at which Rb 4p holds most of the states is −10.07 eV, and the next band begins 5.00 eV above that.", "The remaining notes are on the crystal's structure and ground state.", "Calculated moments can open a gap as narrow as this crystal's in one that is really a metal, as r²SCAN's do in TaSe₂, though a real gap may also be wider."]}, "run_times": {"this_property": ["Our DFT code, r²SCAN+rVV10 single point with density of states (24 atoms, 75 k-points, 324-point k-mesh for the density of states, spin-polarised): 3.7 min on 16 vCPUs (Intel Xeon)."]}}